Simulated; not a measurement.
{"title": "Ga dissolved in Ta₂N", "series": ["Ga in conducting nitrides, between the sites", "Ga in conducting nitrides, on a metal's site", "Ga in conducting nitrides, on a non-metal's site", "Guests in Ta₂N, between the sites", "Guests in Ta₂N, on the N site", "Guests in Ta₂N, on the Ta site"], "method": "Plane-wave PAW DFT in our DFT code, in a neutral periodic cell of the ideal crystal, of fixed size, at 0 K, with no zero-point energy or spin–orbit coupling. The learned potential PET-OMat-S 1.0 proposed starting structures, and gives none of the values. r²SCAN relaxed them with quicker settings: a 2×2×2 k-mesh, a smearing of 0.2 eV, coarser grids, larger cores for a host's late metals, and plane waves that fade out around 390 eV. r²SCAN's energies are single points at those structures, on a 6×6×6 mesh (interpolated from a coarser one) with that cutoff at 510 eV and a search for lower electronic and magnetic states, and are extrapolated from a smearing of 0.1 eV to none. PBEsol, RPBE and optB86b-vdW gave single points on the coarse mesh, with spin only where r²SCAN has moments and with those structures stretched to each one's own lattice, and take r²SCAN's correction for the mesh. Tantalum has 13 valence electrons.", "definitions": "A solution energy is that of putting one guest atom in the crystal, and is positive where that costs energy. The guest comes from orthorhombic (α) Ga. A removed host atom goes to a reservoir at either of two limits. Each is where the host meets that pure element (body-centred cubic Ta; N₂ gas) or, if that comes first, where the other element's vacancies cost nothing. Each method has its own limits, which are named as in r²SCAN. These are outer bounds, which ignore antisites, the host's other compounds and any that the guest would form. A relaxation volume is by how much the defect would swell the crystal at a fixed shape (which the bulk modulus also assumes), from the cell's pressure. The strain energy is roughly what that swelling would take off the solution energy, and hasn't been taken off. A route's highest saddle includes the making of any vacancy, and so is its activation energy in equilibrium, along its easiest direction. Routes and sites that aren't listed aren't compared, and may be lower.", "known_errors": "These solution energies haven't been checked against measurements. Interstitials' barriers in compounds haven't been checked against measurements. In compounds, activation energies were on average 51% off the measured ones, and 9 of 10 were too high. That misses our mark for the values. In tests, a final mesh 1.6 times as dense moved 9 solution energies by 0.03 eV on average (0.9% of their size, and 0.06 eV at most). Cells of twice the size moved 15 solution energies by 0.05 eV on average (1.4% of their size, and 0.19 eV at most). VASP in our DFT code's place moved 9 solution energies by 0.01 eV on average (0.3% of their size, and 0.03 eV at most).", "host": {"name": "Ta₂N", "structure": "ε-Fe₂N type, a hexagonal metal with half its octahedral holes filled", "space_group": "P-31m (162)", "r²SCAN lattice constants, Å": [5.29, 5.29, 4.931], "r²SCAN bulk modulus, GPa": 298, "supercell": "108 sites, at least 11.67 Å from their images", "formation energy, eV per atom": {"r²SCAN": -1.03, "PBEsol": -1.06, "RPBE": -0.78, "optB86b-vdW": -1.03}, "r²SCAN mean Bader charges, e": {"Ta": 0.93, "N": -1.86}, "r²SCAN chemical potentials, in eV from the pure elements'": {"Ta-rich": {"Ta": 0.0, "N": -3.09}, "N-rich": {"Ta": -1.54, "N": 0.0}}}, "sites": {"on the Ta site": {"solution energy, eV": {"against pure Ta": {"r²SCAN": 2.51, "PBEsol": 2.44, "RPBE": 2.33, "optB86b-vdW": 2.46}, "Ta-rich": {"r²SCAN": 2.51, "PBEsol": 2.44, "RPBE": 2.33, "optB86b-vdW": 2.46}, "N-rich": {"r²SCAN": 0.97, "PBEsol": 0.85, "RPBE": 1.16, "optB86b-vdW": 0.91}}, "agreement": "r²SCAN, PBEsol, RPBE and optB86b-vdW put its value against pure Ta from 2.33 to 2.51 eV, a spread of 7% of r²SCAN's value.", "in r²SCAN": {"guest's nearest atoms' distances, Å": {"N": [2.27, 2.34, 2.35], "Ta": [2.82, 2.88, 2.89]}, "guest's Bader charge, e": 0.21, "guest's Bader volume, Å³": 14.1, "guest's moment, μB": 0.0, "relaxation volume, Å³": 0.0, "those distances in the perfect crystal, Å": {"N": [2.14, 2.16, 2.16]}, "guest's distance from the site, Å": 0.16, "largest move of a host atom, Å": 0.18, "strain energy of the fixed cell, eV": 0.0, "atoms around the guest (x y z from it, Å)": "N 1.94 0.00 1.18; N -0.89 -1.61 -1.46; N -0.89 1.61 -1.46; Ta -1.70 0.00 2.25; Ta 0.94 -1.52 2.26; Ta 0.94 1.53 2.26; Ta -2.57 -1.53 -0.17; Ta -2.57 1.53 -0.17; Ta 0.03 -3.05 -0.17; Ta 0.03 3.05 -0.17; Ta 2.67 -1.50 -0.14; Ta 2.67 1.51 -0.14; Ta -1.75 0.00 -2.61; Ta 0.87 -1.51 -2.64; Ta 0.87 1.52 -2.63"}}, "on the N site": {"solution energy, eV": {"against pure N": {"r²SCAN": 6.45, "PBEsol": 6.67, "RPBE": 5.85, "optB86b-vdW": 6.57}, "Ta-rich": {"r²SCAN": 3.36, "PBEsol": 3.5, "RPBE": 3.5, "optB86b-vdW": 3.47}, "N-rich": {"r²SCAN": 6.45, "PBEsol": 6.67, "RPBE": 5.85, "optB86b-vdW": 6.57}}, "agreement": "r²SCAN, PBEsol, RPBE and optB86b-vdW put its value against pure N from 5.85 to 6.67 eV, a spread of 13% of r²SCAN's value.", "in r²SCAN": {"guest's nearest atoms' distances, Å": {"Ta": [2.4, 2.4, 2.4, 2.4, 2.4, 2.4]}, "guest's Bader charge, e": -1.32, "guest's Bader volume, Å³": 16.1, "guest's moment, μB": 0.0, "relaxation volume, Å³": 15.9, "those distances in the perfect crystal, Å": {"Ta": [2.16, 2.16, 2.16, 2.16, 2.16, 2.16]}, "guest's distance from the site, Å": 0.0, "largest move of a host atom, Å": 0.28, "strain energy of the fixed cell, eV": 0.16, "atoms around the guest (x y z from it, Å)": "Ta -0.84 1.76 -1.39; Ta 1.94 -0.15 -1.39; Ta -1.94 -0.15 1.40; Ta -1.10 -1.61 -1.40; Ta 0.84 1.76 1.40; Ta 1.10 -1.61 1.40; N -2.71 -1.56 0.00; N 2.71 -1.56 0.00; N 0.00 3.13 0.00", "each Wyckoff site's energy over the lowest, with the quicker settings, eV": [["1a", 1.08], ["2d", 0.0]]}}, "added, as an interstitial": {"solution energy, eV": {"r²SCAN": 5.45, "PBEsol": 5.45, "RPBE": 5.5, "optB86b-vdW": 5.36}, "agreement": "r²SCAN, PBEsol, RPBE and optB86b-vdW put it from 5.36 to 5.50 eV, a spread of 3% of r²SCAN's value.", "in r²SCAN": {"form": "The guest is on a site of N, 0.22 Å from its centre. An atom of N (2.7 Å from the guest) lies off the sites, 2.16 Å from an atom of Ta.", "guest's nearest atoms' distances, Å": {"Ta": [2.36, 2.36, 2.36, 2.43, 2.43, 2.43], "N": [2.68]}, "guest's Bader charge, e": -1.17, "guest's Bader volume, Å³": 15.4, "guest's moment, μB": 0.0, "relaxation volume, Å³": 18.3, "atoms around the guest (x y z from it, Å)": "Ta -1.17 -1.64 -1.23; Ta 2.01 -0.18 -1.23; Ta -0.84 1.83 -1.23; Ta 1.04 -1.56 1.54; Ta -1.88 -0.11 1.54; Ta 0.84 1.68 1.54; N 0.00 0.00 2.68; N 2.70 -1.58 0.23; N -2.72 -1.55 0.23; N 0.02 3.13 0.23", "strain energy of the fixed cell, eV": 0.22}}}, "compared": {"Ta-rich": {"lowest of these sites": {"r²SCAN": "Ta site", "PBEsol": "Ta site", "RPBE": "Ta site", "optB86b-vdW": "Ta site"}, "each route's highest saddle over the guest on its lowest site, eV": {"as an interstitial": {"r²SCAN": 4.7, "PBEsol": 4.63, "RPBE": 4.74, "optB86b-vdW": 4.46}, "by Ta vacancies": {"r²SCAN": 5.74, "PBEsol": 6.05, "RPBE": 5.26, "optB86b-vdW": 5.82}}, "lowest of these routes": {"r²SCAN": "as an interstitial", "PBEsol": "as an interstitial", "RPBE": "as an interstitial", "optB86b-vdW": "as an interstitial"}}, "N-rich": {"lowest of these sites": {"r²SCAN": "Ta site", "PBEsol": "Ta site", "RPBE": "Ta site", "optB86b-vdW": "Ta site"}, "each route's highest saddle over the guest on its lowest site, eV": {"as an interstitial": {"r²SCAN": 6.24, "PBEsol": 6.21, "RPBE": 5.91, "optB86b-vdW": 6.0}, "by Ta vacancies": {"r²SCAN": 4.2, "PBEsol": 4.46, "RPBE": 4.09, "optB86b-vdW": 4.28}}, "lowest of these routes": {"r²SCAN": "by Ta vacancies", "PBEsol": "by Ta vacancies", "RPBE": "by Ta vacancies", "optB86b-vdW": "by Ta vacancies"}}}, "run_times": ["r²SCAN relaxation of the perfect supercell, in our DFT code (108 atoms): 62 s on 16 vCPUs (AMD EPYC).", "r²SCAN single points at the full cutoff, on the fine mesh with a search for lower electronic states, and on the coarse mesh, in our DFT code (108 atoms): 356 s on 32 vCPUs (AMD EPYC).", "single points in PBEsol, RPBE, optB86b-vdW, in our DFT code (108 atoms): 112 s on 8 vCPUs (AMD EPYC).", "relaxations of a reference crystal or molecule in each functional, in our DFT code, 8 runs (1 to 9 atoms): 5 to 79 s each on 8 vCPUs (AMD EPYC).", "a search for single sites' forms with the learned potential PET-OMat-S 1.0, which only proposes structures, 2 runs (108 atoms): 90 to 216 s each on 4 vCPUs (AMD EPYC).", "r²SCAN relaxations of one site, in our DFT code, 2 runs (108 atoms): 120 to 199 s each on 8 vCPUs (AMD EPYC 9755).", "r²SCAN single points at the full cutoff, on the fine mesh with a search for lower electronic states, and on the coarse mesh, in our DFT code, 7 runs (108 to 109 atoms): 34 to 48 s each on one H100.", "single points in PBEsol, RPBE, optB86b-vdW, in our DFT code, 3 runs (108 to 109 atoms): 11 to 33 s each on one H100.", "a search for forms and paths with the learned potential PET-OMat-S 1.0, which only proposes structures, 2 runs (109 atoms): 1,204 to 1,953 s each on 8 vCPUs (AMD EPYC).", "a stretch of the search for the lowest path, which is many r²SCAN relaxations and elastic bands, in our DFT code (109 atoms): 251 s on one H100."]}